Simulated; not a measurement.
{"formula": "V0.75Cr0.25O2", "space_group": "Pmma", "property": "random alloy", "of": {"alloy": "V1-xCrxO2", "x": 0.25}, "method": {"name": "r²SCAN+U (U = 1 eV on Cr and 1 eV on V) on a special quasirandom cell of 48 atoms, at 0 K and without the entropy of mixing; the gap is HSE06's without spin–orbit coupling, from that cell's highest filled level to its lowest empty one", "program": "The DFT code, and icet 4.0 for the arrangement", "known_error": "In our tests on 44 magnetic insulators of 3d metals, HSE06 missed the measured gap, mostly an edge of absorption, by 0.7 eV on average, and was usually too wide."}, "notes": ["The gap is that of one small arrangement, whose outermost levels may lie on a few atoms, so it can differ in a larger cell.", "HSE06 can hold up the moments of an open d shell, and open a false gap in a compound that is really a metal, or make a real gap far too wide.", "r²SCAN+U can choose the wrong magnetic order for an end member, or give one to a crystal that really has none.", "The cell holds only 4 Cr atoms, so it is a rough stand-in for a random alloy.", "The distances are means over each shared site's 6 nearest atoms.", "Cr is spread evenly over 2 kinds of site, though real atoms may prefer one.", "The formation energy is relative to Cr's fitted energy, V's fitted energy and O₂'s fitted energy."], "caution": "Some of these results are doubtful; see the notes after them.", "values": {"band_gap_eV": 1.57, "mixing_energy_meV_per_atom": -28.4, "interaction_parameter_eV_per_shared_site": -0.454, "formation_energy_eV_per_atom": -2.39, "net_spin_moment_μB_per_atom": 0.42, "mean_sizes_of_spin_moments_in_atomic_spheres_μB": {"Cr": 2.33, "V": 0.62}, "density_g_per_cm3": 4.64, "volume_Å3_per_atom": 9.92, "volume_above_vegards_law_percent": 1.5, "mean_nearest_neighbour_distances_Å": {"V–O": 1.93, "Cr–O": 1.97}}, "structure": {"cell": {"a": 6.302, "b": 2.936, "c": 6.432}, "sites": [[{"V": 0.75, "Cr": 0.25}, "2e", 0.25, 0, 0.2335], [{"V": 0.75, "Cr": 0.25}, "2f", 0.25, 0.5, 0.7397], ["O", "2e", 0.25, 0, 0.5526], ["O", "2e", 0.25, 0, 0.9459], ["O", "4j", 0.0512, 0.5, 0.2491]], "relaxed_in": "r²SCAN+U", "starting_structure": "one between the relaxed VO2 and CrO2, both begun in the structure of VO2, which is a calculated one from the Materials Project"}, "ground_state": {"method": "r²SCAN+U", "program": "dft", "energy_above_hull_meV_per_atom": 25}, "notes_on_the_results": {"notes": ["Among measured and predicted phases the hull is of CrVO4 (Cmcm) and VO2 (P2_1/c), and lies 53 meV per atom below the end members in this structure, from which the mixing energy is taken.", "The cell's spins were started in the ferromagnetic order that was found for VO2, but any on Cr as they lie in CrO2, with its ions' orbitals filled as in the end members. No other start was tried, so a lower state may exist, and a real alloy's spins may be disordered. The mixing energy is taken from each end member's own lowest state, which for CrO2 is ferromagnetic.", "A U can give moments to a compound with one d electron that really has none, as it does the metal SrVO₃, and VO₂, whose ions really pair. An end member here has similarly small moments, so the alloy's values may share that doubt.", "The structure is the supercell's average, in VO2's symmetry, and the atoms lie up to 0.21 Å from its sites. A learned potential took the relaxation's first steps, and DFT finished it.", "Another structure of this formula, one from the Materials Project in space group Cm, lies 2 meV per atom above the crystal, which counts as a tie, and its volume is about 15% larger."]}, "run_times": {"this_property": ["r²SCAN+U single point, 22 runs: from 5 s (6 atoms, 300 k-points, light settings) to 25 s (24 atoms, 100 k-points, spin-polarised, light settings) on 4 vCPUs (AMD EPYC), summing to 4.5 min.", "r²SCAN+U single point, 7 runs (spin-polarised): from 6 s (24 atoms, 80 k-points, light settings) to 22 s (24 atoms, 256 k-points) on 16 vCPUs (AMD EPYC), summing to 87 s.", "r²SCAN+U search for the lowest filling of the orbitals, 5 runs (spin-polarised, light settings): from 15 s (6 atoms, 54 k-points) to 34 s (24 atoms, 18 k-points) on 4 vCPUs (AMD EPYC), summing to 2.0 min.", "r²SCAN+U relaxation, 3 runs (6 atoms): from 10 s (300 k-points, 8 steps) to 14 s (648 k-points, 5 steps) on 4 vCPUs (AMD EPYC), summing to 38 s.", "r²SCAN+U relaxation, 3 runs (spin-polarised): from 14 s (12 atoms, 160 k-points, 6 steps) to 42 s (24 atoms, 256 k-points, 8 steps) on 16 vCPUs (AMD EPYC), summing to 72 s.", "r²SCAN+U single point with band energies, 2 runs (12 atoms, 330 k-points, spin-polarised): 9 s (bands at 34 k-points) and 12 s (bands at 197 k-points) on 16 vCPUs (AMD EPYC).", "r²SCAN+U single point with band energies (12 atoms, 330 k-points, bands at 7 k-points, spin-polarised): 27 s on 4 vCPUs (AMD EPYC).", "The learned potential PET-OMat, first guess at the structure, which DFT may not use (24 atoms): 9 s on 4 vCPUs (AMD EPYC).", "r²SCAN+U single point, 20 runs: from 12 s (24 atoms, 112 k-points, light settings) to 47 s (24 atoms, 40 k-points, spin-polarised) on 4 vCPUs (AMD EPYC), summing to 9.2 min.", "r²SCAN+U single point, 42 runs (spin-polarised): from 8 s (24 atoms, 128 k-points, light settings) to 7.5 min (48 atoms, 210 k-points) on 16 vCPUs, summing to 22 min.", "r²SCAN+U relaxation, 15 runs (spin-polarised): from 22 s (24 atoms, 80 k-points, 6 steps) to 6.3 min (48 atoms, 84 k-points, 7 steps) on 16 vCPUs (AMD EPYC), summing to 28 min.", "r²SCAN+U single point with band energies, 4 runs (spin-polarised): from 13 s (6 atoms, 1,584 k-points, bands at 563 k-points) to 9.8 min (48 atoms, 210 k-points, bands at 165 k-points) on 16 vCPUs (AMD EPYC), summing to 26 min.", "r²SCAN+U single point with band energies (6 atoms, 1,584 k-points, bands at 10 k-points, spin-polarised): 24 s on 4 vCPUs (AMD EPYC).", "The learned potential PET-OMat, relaxations of the shaken end members, with the choice of their supercell (48 atoms): 30 s on 4 vCPUs (AMD EPYC).", "icet and the learned potential PET-OMat, search for a special quasirandom structure, and its relaxation to start DFT from (48 atoms): 32 s on 4 vCPUs (AMD EPYC).", "r²SCAN+U relaxation, unconverged, 2 runs (48 atoms, 84 k-points, spin-polarised, 6 steps): 9.7 to 11 min each on 16 vCPUs (AMD EPYC).", "HSE06 single point with band energies (48 atoms, 16 k-points, bands at 4 k-points, spin-polarised): 3.0 min on 32 vCPUs (AMD EPYC).", "Together these used 30 vCPU-hours.", "Its runs, timed or not, include those on its pure end members."]}}